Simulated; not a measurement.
{"formula": "ZnInGaO4", "space_group": "R3m", "property": "point defect", "of": {"defect": "Sn on In's site"}, "method": {"name": "r²SCAN supercell at one k-point, searched from several starting structures in PBEsol, corrected for its size, and set against HSE06's band edges, with the energies of the states that are stable or nearly so from a larger supercell of 175 atoms", "program": "VASP 6.6.1, with our DFT code for the band edges and the permittivity, and pydefect 0.10.1 for the correction", "known_error": "Twenty donors' levels were 0.15 eV from measured ones on average, but the seven deeper than 0.1 eV were 0.4 off and the worst 1.4; formation energies were 0.5 eV off for Schottky and Frenkel pairs, nearly all in halides, and a like calculation of neutral oxygen vacancies was 0.8 eV off; those tests had no larger supercell."}, "notes": ["Charges from +1 to −1 were calculated, in a supercell of 63 atoms whose images lie 9.9 Å apart. There, at one mean-value k-point, away from Γ, VASP relaxed ten defect structures with PBEsol, and then, with r²SCAN, the best at each charge that the defect held. A relaxation stops, often at its first step in the second functional, once it is predicted to gain under 4 meV more in the first or 8 meV in the second, and that gain is counted. One that runs out of steps may have up to 50 meV left. The size correction (after Kumagai and Oba) uses a static permittivity of 9.4 to 13.0 by axis.", "A DX centre isn't ruled out, since the search has missed that deep state of charge −1 in other such donors. Only the nearest neighbours are listed, so longer bonds may be left out. HSE06 often makes so wide a gap too narrow, by a few tenths of an eV or, in the widest, by over 2 eV, so levels may lie further from one edge or both than is given, and one just inside the true gap may be missed. The edges' error also passes into the formation energies of charged states, and of those with a shallow or localised carrier.", "The remaining notes are on the crystal's structure and ground state.", "The gap of an oxide of Zn, Cd, In or tetravalent Sn in r²SCAN is often half the real one."], "structure": {"cell": {"a": 3.311, "c": 25.764}, "sites": [["Zn", "3a", 0, 0, 0], ["In", "3a", 0, 0, 0.2157], ["Ga", "3a", 0, 0, 0.4316], ["O", "3a", 0, 0, 0.0977], ["O", "3a", 0, 0, 0.3553], ["O", "3a", 0, 0, 0.5074], ["O", "3a", 0, 0, 0.9235]], "relaxed_in": "r²SCAN", "starting_structure": "a calculated one from the Materials Project"}, "values": {"host_band_gap_eV": 3.01, "stable_charges": [1, 0], "further_charges_may_be_stable": true, "transition_levels": [{"charges": "+1/0", "above_valence_band_eV": 2.98, "below_conduction_band_eV": 0.03, "kind": "shallow donor"}], "formation_energy_with_fermi_level_at_valence_band_top_eV": {"+1": -2.81, "0": 0.17}, "formation_energy_with_fermi_level_in_mid_gap_eV": -1.3, "growth_for_these_energies": {"favours_the_defect": "most", "chemical_potentials_from_elements_at_0_K_eV": {"Sn": 0.0, "In": -0.42}, "in_equilibrium_with": ["the phases into which the crystal would decompose, in its place", "elemental Sn", "solid ZnO from the Materials Project", "solid ZnGa₂O₄ from the Materials Project", "solid SnO₂ from the Materials Project"]}}, "ground_state": {"method": "r²SCAN", "program": "our DFT code", "energy_above_hull_meV_per_atom": 22, "magnetic_order": "none"}, "notes_on_the_results": {"notes": ["Aligned by the mean electrostatic potential, HSE06's valence-band top lies 0.96 eV below r²SCAN's, and its conduction-band bottom 0.29 eV above r²SCAN's, whose gap is 1.76 eV with the supercell's settings. Unless it is said below, a deep level stays put while those edges move, so its depth changes by that edge's shift.", "With r²SCAN, VASP also relaxed the states that are stable or nearly so in a larger supercell, of 175 atoms whose images lie 12.8 Å apart, and corrected them likewise. That changed their energies by −0.01 eV at +1. The results include those changes, while the structures and any other state's energy are the first cell's. Counting from the valence-band top, the first cell alone gave (+1/0) shallow, about 0.029 eV from the conduction-band bottom by a hydrogen-like model.", "The level (+1/0) is shallow: no deeper state of its electron was found by a search that began in PBEsol, and a hydrogen-like model with a calculated band mass of 0.23 free-electron masses binds it by roughly 0.029 eV.", "At a charge of +1, it has 6 O at 2.09 Å, where In had 6 O at 2.19 Å.", "These energies put the crystal 22 meV per atom above its competing phases of other formulas, which is within the functional's error, so it is taken as level with them, which narrows the chemical potentials' range or fixes them.", "O₂ is taken as no richer than at 1000 K and 1 bar, and all else is at 0 K. With the Fermi level less than 2.81 eV above the valence-band top its energy is below zero, so it would form until it had pushed the Fermi level back."]}, "run_times": {"this_property": ["Our DFT code, r²SCAN single point (7 atoms, 121 k-points): 4 s on 4 vCPUs (AMD EPYC).", "Our DFT code, HSE06 single point with band energies (7 atoms, 121 k-points, bands at 3 k-points): 31 s on 16 vCPUs (AMD EPYC).", "Our DFT code, r²SCAN single point with band energies (7 atoms, 432 k-points, bands at 4 k-points): 5 s on 4 vCPUs (AMD EPYC).", "Our DFT code, r²SCAN DFPT Γ-point phonons, permittivity and Born charges with their ground state (7 atoms, 256 k-points, 256-point k-mesh for the density and further k-points of its own for the field's response): 15 s on 16 vCPUs (AMD EPYC).", "pydefect, finite-size charge corrections, 10 runs: 2 to 3 s each on 4 vCPUs (AMD EPYC), summing to 22 s.", "Its runs, timed or not, include those on the perfect crystal, and any on an element, but not those behind its hull of competing phases."]}}